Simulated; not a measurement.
{"material": "amorphous SiO₂/largely crystalline HfO₂ with an oxide layer of 75% Dy and 25% Gd", "family": "dipole layers between amorphous silica and largely crystalline hafnia", "design": {"dopant": "Gd", "codopant": "Dy", "share": 75}, "added_cations_1e14_per_cm2": {"Dy": 5.44, "Gd": 1.81}, "method": "Learned potentials made this structure. NEP89 quenched the two films, and PET-MAD relaxed them, and then, with every mass set to 25 u, melted the middle of the stack at 5000 K, held it at 3200 K for 4.5 ps, cooled it to 1400 K in 9 ps and then to 100 K, and relaxed it. r²SCAN in VASP at 420 eV (PAW, Γ point, dipole correction) then relaxed it for up to 12 steps, towards 0.12 eV/Å. Atoms tagged 0 stayed where the potentials put them, and those tagged 2 moved as one body. A threshold shift is the vacuum step of a blank, which is the same stack with a layer of HfO₂, less this stack's. The learned potential is poor for open 4f shells, so it melted Y in place of Dy, and only the DFT relaxation tells the two apart. There Dy is trivalent, with its 4f electrons held in the core, so their levels are left out of the gap. The learned potential is poor for open 4f shells, so it melted Y in place of Gd, and only the DFT relaxation tells the two apart. There Gd is trivalent, with its 4f electrons held in the core, so their levels are left out of the gap. Our DFT code has no PAW file of Eu, Gd or Yb with 4f in the core, so VASP calculated these cells. The undoped ones are our DFT code's.", "check_against_measurements": "This method missed its check: for six elements, differences between mean shifts were 0.32 V off, where 0.25 was allowed and predicting no change gives 0.44. That supports a large change's direction, and not its size. The other quantities are unchecked. Measured with Dy alone, in other stacks: about −0.25 V from a 1 nm cap, of which an unknown share reached the interface (Van Elshocht et al., Journal of Vacuum Science and Technology B 27, 209, 2009). Measured with Gd alone, in other stacks: about −0.35 V from a cap of unknown dose, though +0.11 V without the gate's silicon overlayer (Caraveo-Frescas et al., Applied Physics Letters, 2012).", "limits": "There is no silicon channel, gate metal or fixed charge, and the layer was put at the interface by hand. The potentials have no explicit long-range electrostatics. PET-MAD's energies favour large dipoles more than r²SCAN's do, so it probably exaggerates differences between layers. The slab's free faces can set its gap. The melt's height is fixed by an assumed volume for each oxide, which the added thickness mostly repeats.", "note": "This is one small glass. Its step scatters from glass to glass by 0.6 to 1.2 V, depending on the layer, so only the mean of many is a prediction. A state's shares are of its weight inside VASP's PAW spheres, and another division would give other shares.", "caution": "Some of these results are doubtful; see the notes after them.", "zero_of_the_shifts": "The blank only adds HfO₂ to HfO₂, which should shift nothing, yet its vacuum step lies 0.26 ± 0.05 V from that of the stack with no layer, for an unknown cause. So the zero of these shifts is unsure by about that much, and those from the blank were mostly more negative than the measured ones.", "threshold_shift_of_all_cells_V": {"mean": -0.451, "standard_error": 0.075, "cells": 128, "mean_from_the_stack_with_no_layer": -0.186}, "r2SCAN": {"vacuum_step_hafnia_less_silica_eV": -0.451, "slab_gap_eV": 4.225, "highest_filled_state_shares": {"O": 0.95, "Si": 0.0, "Hf": 0.05, "Dy": 0.0, "Gd": 0.0}, "lowest_empty_state_shares": {"O": 0.24, "Si": 0.02, "Hf": 0.55, "Dy": 0.15, "Gd": 0.04}, "threshold_shift_V": -1.472, "largest_force_left_eV_per_angstrom": 0.093, "dopants": {"Dy": {"effective_coordination_number": 5.5, "oxygen_bond_angstrom": 2.272, "share_of_its_oxygens_on_Si": 0.45, "share_of_its_oxygens_on_Hf": 0.67}, "Gd": {"effective_coordination_number": 5.23, "oxygen_bond_angstrom": 2.278, "share_of_its_oxygens_on_Si": 0.45, "share_of_its_oxygens_on_Hf": 0.64}}, "Si_O_Si_bridges": 40, "oxygens_on_one_Si": 16, "O_O_bonds": 0}, "structure_from_the_learned_potentials": {"cell_angstrom": [10.5, 10.5, 29.0], "elements": "O O O O O Si O Si O O O O Si O Si O Si O Si O O O O Si O Si Si Si O Si O O O Si O Si Si O Si Si O O Si O O Si O Si O O O O O O O Si Si O O O O Si O O O O O O Si O O Si O O O O Hf O Hf Hf Hf Hf O O O O O O O Hf O O O O O O Hf O Hf Hf O O O O O O Hf O O O O Hf O Hf O O O Hf O Hf O O O O Hf O O O O O Hf Hf Hf O O Hf Hf O O Hf O Hf Hf Hf O O Dy Gd Dy O O O Dy Gd O Dy Dy O O O O O O Dy", "tags": "11101000101010011001111111101001000111111101001000110011101000000100001011211122222121222121112122121111212211212121222222112212221211111211211211111111111111111111", "positions_angstrom": [[3.975, 1.932, 10.081], [2.51, 7.473, 9.633], [5.005, 7.349, 10.176], [7.817, 4.798, 7.928], [0.098, 3.983, 12.014], [1.522, 1.25, 6.177], [5.402, 3.393, 7.671], [4.64, 0.647, 6.308], [5.658, 9.593, 16.143], [2.52, 8.545, 5.357], [3.875, 4.97, 9.645], [1.077, 5.396, 6.658], [4.563, 0.548, 9.444], [9.558, 6.74, 7.889], [8.636, 4.002, 6.772], [9.652, 0.954, 9.375], [3.639, 6.48, 10.299], [3.071, 0.876, 6.063], [10.462, 2.067, 8.53], [1.09, 7.803, 13.665], [9.267, 5.953, 12.588], [7.39, 6.386, 9.734], [3.671, 1.085, 12.636], [9.167, 4.718, 11.572], [0.284, 9.507, 11.095], [1.017, 8.505, 15.16], [6.982, 10.028, 11.384], [1.106, 8.886, 6.074], [6.719, 4.373, 13.984], [4.436, 5.568, 5.676], [0.708, 10.421, 5.614], [0.753, 2.95, 9.664], [4.964, 9.688, 5.674], [10.241, 6.297, 6.47], [1.336, 2.779, 5.571], [7.165, 10.025, 16.593], [6.551, 3.368, 12.703], [7.339, 8.624, 10.674], [3.866, 2.376, 11.657], [9.898, 0.311, 10.878], [3.248, 6.322, 11.888], [9.492, 5.086, 10.016], [2.011, 4.146, 6.204], [6.268, 6.719, 12.299], [1.316, 8.785, 7.701], [4.153, 4.334, 8.156], [2.446, 3.215, 11.777], [5.995, 3.208, 6.147], [0.04, 7.7, 5.692], [4.352, 5.691, 7.297], [0.436, 1.372, 11.738], [1.184, 10.096, 14.683], [7.597, 3.036, 6.041], [9.241, 5.176, 5.802], [3.242, 10.026, 9.502], [0.958, 2.84, 11.244], [6.514, 7.249, 10.758], [9.753, 3.099, 7.513], [6.418, 9.669, 12.827], [5.626, 4.54, 5.282], [3.855, 8.33, 7.596], [4.02, 8.399, 5.966], [4.667, 7.1, 5.23], [5.421, 1.825, 5.542], [1.115, 1.322, 7.722], [5.831, 0.188, 10.391], [2.792, 3.655, 7.557], [5.012, 0.698, 7.892], [2.661, 8.774, 8.618], [3.067, 4.83, 5.162], [5.091, 3.414, 11.96], [8.626, 5.834, 8.858], [8.907, 2.306, 17.016], [2.217, 4.429, 18.105], [2.185, 2.09, 23.837], [2.129, 0.555, 20.187], [3.796, 9.738, 19.64], [7.333, 2.928, 19.233], [7.434, 8.487, 23.41], [2.183, 5.901, 22.315], [0.434, 8.488, 23.412], [0.434, 3.237, 23.412], [7.435, 7.014, 22.022], [9.13, 0.383, 20.198], [0.434, 9.739, 21.828], [4.261, 3.109, 19.121], [0.435, 1.766, 22.022], [5.685, 7.342, 23.836], [0.435, 4.489, 21.829], [4.514, 7.082, 13.539], [9.182, 9.781, 23.783], [6.552, 1.903, 13.412], [2.201, 5.772, 20.242], [1.08, 5.106, 15.316], [9.183, 2.09, 23.836], [4.21, 6.156, 17.65], [3.935, 8.487, 23.413], [7.433, 1.765, 22.022], [5.591, 1.717, 18.49], [5.683, 5.901, 22.314], [9.497, 2.944, 14.718], [9.294, 4.658, 18.1], [5.715, 5.593, 20.125], [9.217, 5.777, 20.249], [2.184, 7.341, 23.838], [1.064, 2.484, 16.493], [5.683, 0.652, 22.312], [9.184, 7.34, 23.837], [0.642, 6.381, 17.799], [5.832, 7.06, 15.115], [3.932, 4.487, 21.831], [0.492, 9.621, 19.627], [7.434, 9.738, 21.826], [2.37, 6.042, 16.601], [3.932, 9.737, 21.829], [8.921, 5.761, 15.785], [2.182, 9.782, 23.786], [2.183, 0.652, 22.313], [0.434, 7.015, 22.023], [9.184, 0.652, 22.311], [5.684, 2.091, 23.837], [5.683, 4.533, 23.788], [5.654, 0.399, 20.176], [0.308, 2.959, 19.437], [7.434, 3.237, 23.412], [3.934, 1.765, 22.023], [2.172, 8.638, 19.277], [3.934, 7.014, 22.026], [7.432, 4.488, 21.829], [2.181, 4.532, 23.789], [10.173, 3.981, 16.219], [9.184, 5.902, 22.313], [7.557, 4.922, 19.517], [3.88, 0.599, 18.174], [7.226, 6.344, 18.04], [9.263, 7.054, 17.368], [3.876, 5.01, 19.44], [9.183, 4.53, 23.786], [9.468, 8.37, 19.076], [9.172, 1.94, 18.906], [5.684, 9.783, 23.785], [0.48, 4.978, 19.435], [5.756, 7.486, 17.172], [3.934, 3.237, 23.413], [0.198, 0.475, 18.101], [3.281, 5.974, 14.591], [1.901, 9.784, 12.581], [10.249, 0.857, 15.861], [7.379, 2.596, 15.367], [7.974, 0.314, 15.454], [7.83, 3.77, 11.715], [5.352, 8.532, 18.867], [1.419, 5.694, 13.26], [7.728, 6.31, 14.094], [3.798, 8.898, 13.473], [2.151, 2.085, 18.362], [7.422, 9.297, 19.666], [5.699, 2.079, 16.559], [2.2, 7.969, 16.123], [7.281, 0.335, 18.039], [7.68, 8.525, 17.041], [8.389, 0.347, 11.477], [10.105, 8.376, 15.96], [5.17, 0.146, 14.129]]}, "structure_after_r2SCAN": {"cell_angstrom": [10.5, 10.5, 29.0], "elements": "O O O O O Si O Si O O O O Si O Si O Si O Si O O O O Si O Si Si Si O Si O O O Si O Si Si O Si Si O O Si O O Si O Si O O O O O O O Si Si O O O O Si O O O O O O Si O O Si O O O O Hf O Hf Hf Hf Hf O O O O O O O Hf O O O O O O Hf O Hf Hf O O O O O O Hf O O O O Hf O Hf O O O Hf O Hf O O O O Hf O O O O O Hf Hf Hf O O Hf Hf O O Hf O Hf Hf Hf O O Dy Gd Dy O O O Dy Gd O Dy Dy O O O O O O Dy", "tags": "11101000101010011001111111101001000111111101001000110011101000000100001011211122222121222121112122121111212211212121222222112212221211111211211211111111111111111111", "positions_angstrom": [[3.864, 2.018, 9.947], [2.472, 7.468, 9.602], [4.982, 7.342, 9.986], [7.817, 4.798, 7.928], [0.017, 4.021, 11.994], [1.522, 1.25, 6.177], [5.402, 3.393, 7.671], [4.64, 0.647, 6.308], [5.484, 9.755, 15.938], [2.52, 8.545, 5.357], [3.84, 4.97, 9.626], [1.077, 5.396, 6.658], [4.514, 0.613, 9.428], [9.558, 6.74, 7.889], [8.636, 4.002, 6.772], [9.594, 0.981, 9.332], [3.627, 6.491, 10.236], [3.071, 0.876, 6.063], [10.462, 2.067, 8.53], [1.016, 7.963, 13.46], [9.22, 6.055, 12.477], [7.432, 6.44, 9.743], [3.613, 1.196, 12.473], [9.124, 4.784, 11.513], [0.283, 9.548, 10.95], [0.908, 8.71, 14.928], [6.925, 10.116, 11.338], [1.106, 8.886, 6.074], [6.606, 4.577, 13.748], [4.436, 5.568, 5.676], [0.708, 10.421, 5.614], [0.726, 2.963, 9.654], [4.964, 9.688, 5.674], [10.241, 6.297, 6.47], [1.336, 2.779, 5.571], [6.987, 10.27, 16.33], [6.456, 3.537, 12.492], [7.199, 8.757, 10.508], [3.788, 2.502, 11.518], [9.858, 0.328, 10.82], [3.258, 6.382, 11.821], [9.533, 5.099, 9.968], [2.011, 4.146, 6.204], [6.166, 6.882, 12.18], [1.316, 8.785, 7.701], [4.153, 4.334, 8.156], [2.37, 3.313, 11.719], [5.995, 3.208, 6.147], [0.04, 7.7, 5.692], [4.352, 5.691, 7.297], [0.375, 1.403, 11.705], [1.124, 10.279, 14.43], [7.597, 3.036, 6.041], [9.241, 5.176, 5.802], [3.237, 10.03, 9.51], [0.885, 2.886, 11.24], [6.46, 7.341, 10.639], [9.753, 3.099, 7.513], [6.387, 9.727, 12.78], [5.626, 4.54, 5.282], [3.855, 8.33, 7.596], [4.02, 8.399, 5.966], [4.667, 7.1, 5.23], [5.421, 1.825, 5.542], [1.115, 1.322, 7.722], [5.77, 0.366, 10.418], [2.792, 3.655, 7.557], [5.012, 0.698, 7.892], [2.661, 8.774, 8.618], [3.067, 4.83, 5.162], [4.996, 3.568, 11.757], [8.626, 5.834, 8.858], [8.743, 2.511, 16.672], [2.098, 4.702, 17.847], [2.045, 2.483, 23.493], [2.008, 0.901, 19.87], [3.661, 10.05, 19.338], [7.122, 3.205, 18.893], [7.294, 8.88, 23.066], [2.043, 6.294, 21.971], [0.294, 8.881, 23.069], [0.295, 3.63, 23.068], [7.295, 7.407, 21.678], [9.0, 0.81, 19.874], [0.294, 10.132, 21.484], [4.147, 3.408, 18.779], [0.295, 2.159, 21.679], [5.545, 7.735, 23.492], [0.295, 4.882, 21.486], [4.441, 7.214, 13.442], [9.042, 10.174, 23.44], [6.453, 2.067, 13.178], [2.064, 6.093, 19.924], [0.896, 5.376, 15.109], [9.043, 2.483, 23.492], [4.074, 6.439, 17.428], [3.795, 8.88, 23.07], [7.293, 2.158, 21.678], [5.448, 2.001, 18.174], [5.544, 6.294, 21.97], [9.316, 3.265, 14.436], [9.164, 4.538, 18.028], [5.574, 5.902, 19.821], [9.086, 6.116, 19.899], [2.044, 7.734, 23.495], [0.902, 2.79, 16.187], [5.543, 1.045, 21.968], [9.044, 7.733, 23.494], [0.395, 6.54, 17.558], [5.734, 7.216, 14.986], [3.792, 4.88, 21.487], [0.381, 10.036, 19.331], [7.294, 10.131, 21.483], [2.218, 6.245, 16.403], [3.792, 10.13, 21.485], [8.75, 5.972, 15.746], [2.042, 10.175, 23.443], [2.043, 1.045, 21.969], [0.294, 7.408, 21.679], [9.044, 1.045, 21.967], [5.544, 2.484, 23.493], [5.543, 4.926, 23.445], [5.502, 0.756, 19.855], [0.333, 3.185, 19.223], [7.294, 3.63, 23.069], [3.794, 2.158, 21.68], [2.015, 8.998, 18.986], [3.794, 7.406, 21.682], [7.292, 4.881, 21.485], [2.041, 4.925, 23.446], [9.97, 4.242, 15.983], [9.044, 6.294, 21.97], [7.413, 5.173, 19.276], [3.743, 0.865, 17.864], [7.169, 6.631, 17.837], [9.15, 7.457, 17.179], [3.749, 5.282, 19.196], [9.044, 4.923, 23.442], [9.361, 8.763, 18.795], [9.094, 2.372, 18.568], [5.544, 10.176, 23.442], [0.356, 5.193, 19.227], [5.638, 7.72, 17.01], [3.794, 3.629, 23.07], [0.079, 0.819, 17.777], [3.168, 6.13, 14.481], [1.914, 9.912, 12.4], [10.122, 1.124, 15.52], [7.203, 2.815, 15.128], [7.759, 0.534, 15.15], [7.754, 3.886, 11.528], [5.238, 8.829, 18.652], [1.339, 5.849, 13.098], [7.672, 6.548, 13.97], [3.75, 9.022, 13.317], [2.049, 2.378, 18.025], [7.311, 9.674, 19.373], [5.476, 2.223, 16.201], [2.031, 8.171, 15.95], [7.1, 0.623, 17.73], [7.55, 8.8, 16.787], [8.368, 0.364, 11.447], [9.955, 8.622, 15.67], [5.099, 0.332, 13.984]]}, "notes_on_the_results": {"known_limit": "Where our DFT code holds a lanthanide's 4f shell in the core, it uses pslibrary's PAW files with an added f projector. That projector was set by agreement with VASP, so a repeat in VASP isn't wholly independent. "}, "run_times": ["melt and quench of 2 cells with the learned potential PET-MAD, 64 runs (164 atoms): 3,601 to 6,739 s each on 4 vCPUs (AMD EPYC).", "r²SCAN relaxation in VASP, 128 runs (164 atoms): 1,107 to 6,938 s each on 16 vCPUs (AMD EPYC, Intel Xeon).", "HSE06 single point in VASP, 4 runs (164 atoms): 1,391 to 2,169 s each on 16 vCPUs (AMD EPYC, Intel Xeon)."]}